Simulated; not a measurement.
{"formula": "CaPtIn3", "space_group": "I4mm", "property": "optical response and colour of a metal", "method": {"name": "r²SCAN", "program": "dft", "known_error": "In our tests on 21 metals, its reflectance near 633 nm missed the measured one by 4 percentage points in the median, but by 19 to 28 in copper, TiN and AuAl₂, and in an earlier test by 38 in VN."}, "notes": ["The spectrum is that of independent particles, without local fields or spin–orbit coupling. The free electrons' damping isn't calculated, but taken as 0.1 eV. The transitions between bands are smeared by 0.1 eV, and their lifetimes, which would smooth peaks and dips, are left out.", "A reflectance is a flat surface's at normal incidence, and the colour is that of its mirror reflection in daylight. They and ε are means over polarisations. The film is free-standing and has that mean ε, and the sunlight is AM1.5G. The sphere is far smaller than the wavelength, and a value for a range is a mean over photon energy. The dip is the lowest clear local minimum from 390 to 750 nm, and its place is only rough.", "The lowest plasmon is taken as the first energy at which ε₁ rises through zero with an ε₂ under 2, or under 5 if that zero is sharp. The strongest peak of energy loss can lie far higher. Over 8 eV ε₁ often grazes zero, so the plasmon can be many eV wide, and another zero could have counted. Its energy hasn't been tested against measurement."], "values": {"unscreened_plasma_energy_of_free_electrons_eV": 5.96, "least_unscreened_plasma_energy_over_polarisations_eV": 5.83, "polarisation_of_plasmon_and_onset": "none, as they are those of the mean ε", "lowest_plasmon_eV": 11.45, "interband_onset_eV": null, "reflectance_percent": {"450 nm": 52, "550 nm": 55, "633 nm": 54, "650 nm": 55}, "permittivity_at_633_nm": {"ε1": -2.8, "ε2": 16}, "dip_in_reflectance": {"wavelength_nm": 440, "reflectance_percent": 50}, "interband_ε2": {"0.5 eV": 26, "0.75 eV": 18, "1 eV": 19, "1.25 eV": 18, "1.5 eV": 15, "2 eV": 16, "3 eV": 14, "5 eV": 4.2}, "plasmonic_quality_−ε1/ε2_at_633_nm": 0.18, "colour_CIELAB": {"L*": 80, "a*": -3, "b*": 2, "C*": 4}, "sunlight_absorbed_by_an_opaque_piece_percent": 36, "daylight_through_a_10_nm_film_percent": 25, "width_of_hyperbolic_range_eV": 0.0, "absorption_of_a_small_sphere_in_water_um2_per_um3": {"400 to 700 nm": 18, "700 to 1350 nm": 6.7}, "mean_interband_ε2_from_800_to_2500_nm": 18}, "structure": {"cell": {"a": 4.404, "c": 12.625}, "sites": [["Ca", "2a", 0, 0, 0], ["Pt", "2a", 0, 0, 0.4117], ["In", "2a", 0, 0, 0.6191], ["In", "4b", 0, 0.5, 0.2816]], "relaxed_in": "r²SCAN", "starting_structure": "a calculated one from the Open Quantum Materials Database"}, "ground_state": {"method": "r²SCAN", "program": "dft", "energy_above_hull_meV_per_atom": 93, "magnetic_order": "none"}, "notes_on_the_results": {"notes": ["The free electrons' plasma energy is 5.96 eV (5.8 across c and 6.2 along c). With the transitions between bands, the lowest plasmon lies at 11.45 eV, where the mean ε₁ rises through zero and ε₂, with the free electrons' part, is 0.76.", "The mean ε₂ of the transitions between bands is already over 1 at 0.3 eV, the lowest energy that is looked at, so no onset is given. A clear window, in which it stays under 1 just above the plasmon, is looked for only where the plasmon lies under 5 eV.", "At 633 nm, by axis, ε is −6.4 + 16i across c and 4.4 + 15i along c. Depending on the polarisation, it reflects 59% across c and 45% along c, a contrast of 15 points by the unrounded values.", "The absorption of a small sphere of it in water has no strong, clear peak between 0.5 and 5 eV, but rises to 116 μm² per μm³ by 5 eV. The sphere's plasmon needs ε₁ near −3.5 and a small ε₂.", "From 1.82 eV to 2.34 eV, ε₁ is negative for one polarisation and positive for another. But to count as hyperbolic it has to be larger in size than ε₂ in both, and no such range is 0.05 eV wide. Within that stretch it comes nearest at 2.00 eV, where ε is −6.0 + 16i across c and 5.3 + 16i along c."]}, "run_times": {"this_property": ["r²SCAN single point with independent-particle optics (5 atoms, 512 k-points, 80 bands, k·p interpolation between the k-points): 85 s on 4 vCPUs (Intel Xeon)."]}}